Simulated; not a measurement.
{"material": "amorphous SiO₂/largely crystalline HfO₂ with an oxide layer of 50% Dy and 50% La", "family": "dipole layers between amorphous silica and largely crystalline hafnia", "design": {"dopant": "La", "codopant": "Dy", "share": 50}, "added_cations_1e14_per_cm2": {"Dy": 3.63, "La": 3.63}, "method": "Learned potentials made this structure. NEP89 quenched the two films, and PET-MAD relaxed them, and then, with every mass set to 25 u, melted the middle of the stack at 5000 K, held it at 3200 K for 4.5 ps, cooled it to 1400 K in 9 ps and then to 100 K, and relaxed it. r²SCAN in our DFT code at 500 eV (PAW, Γ point, dipole correction) then relaxed it for up to 12 steps, towards 0.12 eV/Å. Atoms tagged 0 stayed where the potentials put them, and those tagged 2 moved as one body. The undoped stacks' and crystalline oxides' values were calculated beforehand in our DFT code, with the same PAW files. A threshold shift is the vacuum step of a blank, which is the same stack with a layer of HfO₂, less this stack's. The learned potential is poor for open 4f shells, so it melted Y in place of Dy, and only the DFT relaxation tells the two apart. There Dy is trivalent, with its 4f electrons held in the core, so their levels are left out of the gap.", "check_against_measurements": "This method missed its check: for six elements, differences between mean shifts were 0.32 V off, where 0.25 was allowed and predicting no change gives 0.44. That supports a large change's direction, and not its size. The other quantities are unchecked. Measured with Dy alone, in other stacks: about −0.25 V from a 1 nm cap, of which an unknown share reached the interface (Van Elshocht et al., Journal of Vacuum Science and Technology B 27, 209, 2009).", "limits": "There is no silicon channel, gate metal or fixed charge, and the layer was put at the interface by hand. The potentials have no explicit long-range electrostatics. PET-MAD's energies favour large dipoles more than r²SCAN's do, so it probably exaggerates differences between layers. The slab's free faces can set its gap. The melt's height is fixed by an assumed volume for each oxide, which the added thickness mostly repeats.", "note": "This is one small glass. Its step scatters from glass to glass by 0.6 to 1.2 V, depending on the layer, so only the mean of many is a prediction. A state's shares are as our DFT code divides it among the atoms, and another division would give other shares.", "caution": "Some of these results are doubtful; see the notes after them.", "zero_of_the_shifts": "The blank only adds HfO₂ to HfO₂, which should shift nothing, yet its vacuum step lies 0.26 ± 0.05 V from that of the stack with no layer, for an unknown cause. So the zero of these shifts is unsure by about that much, and those from the blank were mostly more negative than the measured ones.", "threshold_shift_of_all_cells_V": {"mean": -0.479, "standard_error": 0.073, "cells": 128, "mean_from_the_stack_with_no_layer": -0.215}, "r2SCAN": {"vacuum_step_hafnia_less_silica_eV": -1.135, "slab_gap_eV": 4.205, "highest_filled_state_shares": {"Si": 0.0, "O": 0.95, "Hf": 0.02, "La": 0.01, "Dy": 0.02}, "lowest_empty_state_shares": {"Si": 0.0, "O": 0.39, "Hf": 0.6, "La": 0.0, "Dy": 0.0}, "threshold_shift_V": -1.007, "largest_force_left_eV_per_angstrom": 0.038, "dopants": {"Dy": {"effective_coordination_number": 5.2, "oxygen_bond_angstrom": 2.26, "share_of_its_oxygens_on_Si": 0.39, "share_of_its_oxygens_on_Hf": 0.74}, "La": {"effective_coordination_number": 4.99, "oxygen_bond_angstrom": 2.442, "share_of_its_oxygens_on_Si": 0.63, "share_of_its_oxygens_on_Hf": 0.47}}, "Si_O_Si_bridges": 38, "oxygens_on_one_Si": 19, "O_O_bonds": 0}, "structure_from_the_learned_potentials": {"cell_angstrom": [10.5, 10.5, 29.0], "elements": "Si Si O O O Si O Si Si O O Si O O Si O O O O O O Si O O Si Si Si Si O O O Si O O O O Si O Si O O O O O Si O O O Si O O Si O Si O O Si O O O Si O Si O O O O O Si O Si O Hf O Hf O O O O O O O O O Hf Hf Hf Hf O O O O O O O Hf Hf Hf O O O O O Hf Hf O O O O Hf O Hf O O O Hf O Hf Hf O Hf O O Hf O O O O Hf Hf Hf O Hf O O O O O Hf O Hf O O O La O La O O O O La O O Dy O O Dy Dy O O La Dy O", "tags": "11010011101110000100101101000010011000100000001101111100010111110011101111111111112121212122211211222122222122221212212212121221212111212111122211111111111111111111", "positions_angstrom": [[9.928, 6.106, 14.76], [5.729, 7.532, 9.383], [6.332, 1.3, 5.068], [8.343, 6.595, 14.885], [5.314, 8.679, 8.276], [4.929, 1.329, 5.922], [6.063, 8.095, 10.803], [7.472, 3.753, 10.305], [1.996, 7.756, 14.792], [9.841, 3.925, 6.795], [6.119, 4.563, 10.333], [8.133, 1.138, 11.397], [0.296, 3.587, 11.663], [1.359, 10.039, 5.315], [8.41, 9.022, 7.262], [3.289, 8.158, 5.495], [5.456, 6.79, 6.291], [8.421, 4.464, 11.405], [3.045, 9.826, 7.508], [9.927, 9.384, 6.833], [4.422, 6.356, 9.977], [8.284, 3.799, 7.257], [1.574, 1.372, 10.717], [2.111, 9.308, 15.31], [10.483, 0.13, 5.96], [6.599, 0.386, 13.642], [7.74, 1.018, 5.842], [6.879, 6.454, 6.986], [4.402, 2.863, 6.002], [0.426, 1.409, 6.83], [9.486, 1.699, 10.683], [3.821, 6.833, 6.274], [3.861, 0.31, 5.232], [3.842, 3.89, 11.272], [10.301, 4.976, 15.834], [8.003, 7.577, 6.657], [0.567, 2.962, 7.222], [3.082, 6.84, 7.753], [0.378, 2.487, 10.414], [7.867, 2.301, 6.829], [8.279, 9.181, 8.854], [9.19, 0.723, 5.089], [6.716, 6.516, 8.605], [3.444, 5.372, 5.648], [4.472, 10.071, 8.281], [1.948, 3.514, 6.647], [10.226, 5.65, 13.135], [4.305, 0.116, 9.782], [2.856, 9.693, 5.878], [9.973, 5.701, 19.481], [8.654, 3.813, 13.858], [3.21, 5.734, 8.919], [9.305, 7.58, 10.857], [9.541, 4.249, 12.562], [8.104, 3.951, 8.849], [0.556, 2.949, 8.84], [3.469, 4.04, 6.597], [7.833, 4.424, 18.269], [7.447, 10.14, 6.624], [6.775, 9.295, 14.026], [4.893, 5.072, 11.222], [0.616, 0.003, 12.847], [4.299, 6.56, 16.574], [2.561, 7.496, 13.31], [3.98, 4.497, 8.102], [5.157, 0.792, 7.456], [1.908, 5.719, 9.812], [7.058, 2.203, 10.718], [1.195, 10.336, 11.347], [7.414, 4.981, 6.561], [9.038, 9.046, 10.296], [0.094, 9.658, 10.322], [5.851, 9.066, 18.652], [9.433, 8.173, 20.116], [7.386, 1.231, 19.79], [2.288, 2.864, 20.318], [5.749, 0.139, 20.185], [6.564, 3.939, 16.011], [7.238, 7.605, 17.862], [5.853, 9.567, 16.551], [2.186, 5.634, 19.496], [9.674, 2.95, 20.329], [2.403, 9.643, 23.923], [5.562, 6.83, 15.561], [2.4, 2.959, 22.398], [4.102, 1.38, 19.785], [5.9, 8.208, 22.403], [7.306, 8.318, 15.834], [4.151, 6.805, 21.917], [5.887, 2.718, 20.193], [9.402, 9.64, 23.928], [7.65, 9.327, 22.111], [2.4, 1.583, 23.87], [5.559, 5.333, 19.465], [3.204, 1.112, 16.053], [4.153, 0.294, 23.495], [9.452, 9.453, 18.296], [5.92, 3.88, 18.048], [2.401, 6.834, 23.873], [0.651, 9.327, 22.107], [0.654, 6.806, 21.916], [4.257, 5.015, 17.059], [0.651, 4.077, 22.105], [5.901, 2.96, 22.398], [7.652, 0.293, 23.496], [2.398, 4.392, 23.924], [7.649, 6.807, 21.917], [4.242, 2.499, 18.017], [4.15, 1.556, 21.914], [7.651, 5.543, 23.496], [0.653, 1.555, 21.912], [9.401, 2.959, 22.397], [4.311, 10.404, 18.24], [5.902, 4.388, 23.927], [5.728, 7.847, 20.252], [4.15, 5.543, 23.498], [7.652, 1.555, 21.913], [0.583, 1.361, 19.667], [0.652, 5.543, 23.495], [9.401, 6.83, 23.87], [0.711, 4.224, 19.828], [4.151, 4.077, 22.11], [2.546, 8.06, 20.289], [9.401, 8.209, 22.402], [5.447, 0.367, 12.483], [4.154, 9.33, 22.106], [9.401, 1.579, 23.866], [6.786, 1.895, 17.826], [2.402, 8.21, 22.4], [1.749, 0.736, 14.405], [0.652, 0.294, 23.494], [0.687, 8.231, 18.051], [4.048, 6.566, 19.837], [0.686, 3.035, 18.219], [5.9, 9.637, 23.932], [0.802, 2.231, 15.274], [9.402, 4.39, 23.925], [7.544, 10.067, 18.61], [5.194, 1.002, 16.633], [2.315, 0.359, 19.668], [0.74, 7.268, 19.754], [5.902, 1.577, 23.865], [7.652, 4.077, 22.108], [5.898, 6.828, 23.873], [4.629, 8.645, 12.401], [2.425, 9.29, 11.335], [8.877, 3.217, 16.345], [8.08, 10.066, 11.12], [3.014, 1.403, 13.173], [5.309, 5.797, 12.591], [6.157, 1.266, 14.92], [0.981, 7.148, 11.381], [2.849, 6.84, 15.859], [0.419, 7.378, 14.863], [6.667, 5.186, 14.327], [7.902, 1.187, 13.004], [4.259, 7.542, 17.942], [2.286, 9.726, 17.623], [4.009, 1.659, 11.297], [9.362, 0.412, 19.898], [8.89, 9.271, 16.382], [2.308, 3.332, 16.596], [7.726, 6.244, 19.544], [0.387, 0.339, 17.856]]}, "structure_after_r2SCAN": {"cell_angstrom": [10.5, 10.5, 29.0], "elements": "Si Si O O O Si O Si Si O O Si O O Si O O O O O O Si O O Si Si Si Si O O O Si O O O O Si O Si O O O O O Si O O O Si O O Si O Si O O Si O O O Si O Si O O O O O Si O Si O Hf O Hf O O O O O O O O O Hf Hf Hf Hf O O O O O O O Hf Hf Hf O O O O O Hf Hf O O O O Hf O Hf O O O Hf O Hf Hf O Hf O O Hf O O O O Hf Hf Hf O Hf O O O O O Hf O Hf O O O La O La O O O O La O O Dy O O Dy Dy O O La Dy O", "tags": "11010011101110000100101101000010011000100000001101111100010111110011101111111111112121212122211211222122222122221212212212121221212111212111122211111111111111111111", "positions_angstrom": [[10.028, 6.273, 14.578], [5.74, 7.537, 9.375], [6.332, 1.3, 5.068], [8.452, 6.766, 14.665], [5.314, 8.679, 8.276], [4.929, 1.329, 5.922], [6.115, 8.08, 10.787], [7.482, 3.788, 10.297], [2.09, 7.867, 14.568], [9.841, 3.925, 6.795], [6.141, 4.61, 10.37], [8.16, 1.181, 11.298], [0.344, 3.556, 11.646], [1.359, 10.039, 5.315], [8.41, 9.022, 7.262], [3.289, 8.158, 5.495], [5.456, 6.79, 6.291], [8.472, 4.477, 11.368], [3.045, 9.826, 7.508], [9.927, 9.384, 6.833], [4.418, 6.386, 9.946], [8.284, 3.799, 7.257], [1.607, 1.377, 10.62], [2.278, 9.418, 15.036], [10.483, 0.13, 5.96], [6.609, 0.543, 13.434], [7.74, 1.018, 5.842], [6.879, 6.454, 6.986], [4.402, 2.863, 6.002], [0.426, 1.409, 6.83], [9.511, 1.705, 10.588], [3.821, 6.833, 6.274], [3.861, 0.31, 5.232], [3.798, 3.977, 11.157], [10.447, 5.195, 15.682], [8.003, 7.577, 6.657], [0.567, 2.962, 7.222], [3.082, 6.84, 7.753], [0.404, 2.487, 10.386], [7.867, 2.301, 6.829], [8.279, 9.181, 8.854], [9.19, 0.723, 5.089], [6.716, 6.516, 8.605], [3.444, 5.372, 5.648], [4.472, 10.071, 8.281], [1.948, 3.514, 6.647], [10.32, 5.708, 12.995], [4.294, 0.096, 9.773], [2.856, 9.693, 5.878], [10.102, 5.916, 19.124], [8.743, 3.924, 13.809], [3.208, 5.728, 8.909], [9.29, 7.603, 10.87], [9.622, 4.29, 12.5], [8.104, 3.951, 8.849], [0.556, 2.949, 8.84], [3.469, 4.04, 6.597], [7.964, 4.594, 18.03], [7.447, 10.14, 6.624], [6.79, 9.461, 13.803], [4.873, 5.134, 11.187], [0.624, 0.082, 12.74], [4.408, 6.747, 16.294], [2.662, 7.522, 13.111], [3.98, 4.497, 8.102], [5.157, 0.792, 7.456], [1.887, 5.685, 9.759], [7.072, 2.232, 10.63], [1.199, 10.363, 11.251], [7.414, 4.981, 6.561], [9.029, 9.058, 10.293], [0.08, 9.67, 10.258], [5.979, 9.284, 18.355], [9.574, 8.388, 19.773], [7.516, 1.421, 19.455], [2.424, 3.079, 19.954], [5.878, 0.354, 19.874], [6.652, 4.12, 15.793], [7.365, 7.798, 17.542], [5.99, 9.796, 16.285], [2.318, 5.846, 19.162], [9.805, 3.168, 19.973], [2.536, 9.87, 23.561], [5.649, 7.036, 15.273], [2.534, 3.186, 22.035], [4.209, 1.593, 19.46], [6.033, 8.435, 22.041], [7.418, 8.505, 15.563], [4.284, 7.032, 21.555], [6.011, 2.93, 19.844], [9.535, 9.866, 23.566], [7.784, 9.554, 21.748], [2.533, 1.81, 23.508], [5.706, 5.555, 19.177], [3.215, 1.252, 15.857], [4.286, 0.521, 23.133], [9.589, 9.659, 17.95], [6.042, 4.078, 17.796], [2.534, 7.06, 23.51], [0.784, 9.554, 21.745], [0.787, 7.033, 21.554], [4.389, 5.223, 16.825], [0.784, 4.304, 21.742], [6.034, 3.187, 22.035], [7.785, 0.52, 23.134], [2.532, 4.619, 23.562], [7.782, 7.034, 21.555], [4.36, 2.711, 17.696], [4.283, 1.783, 21.551], [7.785, 5.77, 23.134], [0.787, 1.782, 21.55], [9.534, 3.186, 22.035], [4.432, 10.609, 17.967], [6.036, 4.615, 23.564], [5.868, 8.046, 19.923], [4.284, 5.77, 23.136], [7.786, 1.782, 21.551], [0.714, 1.583, 19.302], [0.785, 5.77, 23.133], [9.535, 7.057, 23.508], [0.832, 4.447, 19.484], [4.285, 4.304, 21.747], [2.675, 8.284, 19.914], [9.534, 8.436, 22.039], [5.499, 0.512, 12.252], [4.287, 9.556, 21.744], [9.534, 1.806, 23.504], [6.91, 2.063, 17.518], [2.535, 8.436, 22.038], [1.777, 0.866, 14.248], [0.785, 0.521, 23.131], [0.801, 8.431, 17.692], [4.176, 6.763, 19.493], [0.796, 3.261, 17.869], [6.034, 9.864, 23.569], [0.868, 2.453, 14.997], [9.535, 4.617, 23.562], [7.687, 10.237, 18.325], [5.269, 1.212, 16.373], [2.428, 0.568, 19.347], [0.872, 7.477, 19.39], [6.035, 1.804, 23.502], [7.785, 4.304, 21.745], [6.032, 7.055, 23.51], [4.634, 8.788, 12.288], [2.411, 9.311, 11.226], [9.035, 3.388, 16.194], [8.083, 10.103, 11.089], [3.057, 1.47, 13.013], [5.262, 5.84, 12.556], [6.078, 1.49, 14.618], [1.012, 7.205, 11.26], [2.914, 6.941, 15.64], [0.499, 7.563, 14.593], [6.788, 5.34, 14.121], [7.969, 1.305, 12.9], [4.384, 7.767, 17.623], [2.434, 9.918, 17.342], [4.018, 1.762, 11.159], [9.503, 0.637, 19.538], [8.994, 9.504, 16.047], [2.409, 3.584, 16.238], [7.858, 6.468, 19.233], [0.527, 0.544, 17.496]]}, "notes_on_the_results": {"known_limit": "Where our DFT code holds a lanthanide's 4f shell in the core, it uses pslibrary's PAW files with an added f projector. That projector was set by agreement with VASP, so a repeat in VASP isn't wholly independent. "}, "run_times": ["melt and quench of 2 cells with the learned potential PET-MAD, 64 runs (164 atoms): 2,774 to 5,912 s each on 4 vCPUs (AMD EPYC, Intel Xeon).", "r²SCAN relaxation in our DFT code, 128 runs (164 atoms): 111 to 2,070 s each on 16 vCPUs (AMD EPYC, Intel Xeon).", "HSE06 single point in our DFT code, 4 runs (164 atoms): 469 to 1,177 s each on 16 vCPUs (AMD EPYC, Intel Xeon)."]}